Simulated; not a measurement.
{"formula": "Au4Ga3Sn3", "space_group": "P3m1", "property": "plasma frequency and Fermi velocity", "method": {"name": "r²SCAN", "program": "The DFT code and BoltzTraP2 26.3.1", "known_error": "In our tests on 28 metals, its plasma frequencies missed the measured ones by 13% in the median and were mostly too high, most of all in the magnets Fe and FeSn, at 1.7 and 2.6 times the measured."}, "notes": ["BoltzTraP2 interpolated the bands from 2144 irreducible k-points. The sums over the Fermi surface are at 300 K, without spin–orbit coupling. The plasma frequency is Drude's, unscreened. All electrons are taken to have one mean free path λ, which isn't calculated. Correlations that make electrons heavier are left out."], "structure": {"cell": {"a": 4.367, "c": 13.01}, "sites": [["Au", "1a", 0, 0, 0], ["Au", "1a", 0, 0, 0.224], ["Au", "1b", "1/3", "2/3", 0.4887], ["Au", "1b", "1/3", "2/3", 0.7097], ["Ga", "1a", 0, 0, 0.4224], ["Ga", "1a", 0, 0, 0.7786], ["Ga", "1b", "1/3", "2/3", 0.2909], ["Sn", "1b", "1/3", "2/3", 0.9191], ["Sn", "1c", "2/3", "1/3", 0.1194], ["Sn", "1c", "2/3", "1/3", 0.5967]], "relaxed_in": "r²SCAN", "starting_structure": "a calculated one, made by putting other elements into a structure from the Materials Project or the Crystallography Open Database and relaxing it with the learned potential PET-OMat"}, "values": {"plasma_frequency_eV": 5.67, "rms_fermi_velocity_1e5_m_per_s": 8.79, "resistivity_times_mean_free_path_1e-16_ohm_m2": 14.7, "lowest_plasma_frequency_eV": 4.87, "highest_plasma_frequency_eV": 6.03, "resistivity_times_mean_free_path_along_best_axis_1e-16_ohm_m2": 12.8, "resistivity_times_mean_free_path_along_worst_axis_1e-16_ohm_m2": 20.7}, "ground_state": {"method": "r²SCAN", "program": "dft", "energy_above_hull_meV_per_atom": 15, "magnetic_order": "none"}, "notes_on_the_results": {"notes": ["The plasma frequency is 6.03 eV in the ab plane and 4.87 along c, with a root mean square of 5.67. On their own k-mesh, these sums have 0.34 states per eV and atom at the Fermi level.", "The resistivity times λ is 12.8 × 10⁻¹⁶ Ω m² in the ab plane and 20.7 along c, with a harmonic mean of 14.7."]}, "run_times": {"this_property": ["r²SCAN single point with band energies (10 atoms, 225 k-points, bands at 54 k-points): 17 s on 4 vCPUs (AMD EPYC).", "r²SCAN single point with band energies, 9 runs (10 atoms, 225 k-points): from 12 s (bands at 100 k-points) to 64 s (bands at 1,072 k-points) on 16 vCPUs (AMD EPYC), summing to 5.5 min.", "BoltzTraP2, band interpolation and Boltzmann transport, 5 runs (10 atoms, 9 bands): from 13 s (54 irreducible k-points) to 36 s (2,144 irreducible k-points) on 4 vCPUs (AMD EPYC), summing to 93 s.", "Together these used 96 vCPU-minutes."]}}